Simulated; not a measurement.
{"formula": "K3TeO3F3", "space_group": "R3", "property": "refractive index and optical absorption", "method": {"name": "r²SCAN by independent particles, moved to HSE06's gap, without excitons, local fields, phonons or spin–orbit coupling", "program": "dft", "known_error": "In our tests on 54 crystals with direct gaps over 1.2 eV, it missed the refractive index measured below the gap by 3% on average, while Abbe numbers were about a quarter too high, and absorption near the edge was often only half the measured."}, "notes": ["If p, d or f levels of Te form a band edge, spin–orbit coupling mixes them, which can brighten a weak or forbidden transition, though not one that parity forbids, and can shrink the spread between polarisations.", "The remaining notes are on the crystal's structure and ground state.", "The gap in r²SCAN is typically 20 to 30% too narrow, by our tests."], "values": {"refractive_index_at_long_wavelengths": 1.55, "electronic_permittivity": 2.4, "refractive_index_at_589_nm": 1.57, "refractive_index_at_589_nm_by_polarisation": {"across c": 1.57, "along c": 1.55}, "birefringence_at_long_wavelengths": 0.017, "birefringence_at_589_nm": 0.018, "abbe_number": 50, "onset_of_direct_absorption_at_1_per_μm_eV": 4.97, "onset_above_band_gap_eV": 0.24, "onset_of_direct_absorption_at_10_per_μm_eV": 5.94, "direct_absorption_at_589_nm_per_μm": 0, "efficiency_of_an_ideal_solar_cell_0.5_μm_thick_by_direct_absorption_percent": 0.0}, "structure": {"cell": {"a": 6.275, "c": 15.054}, "sites": [["K", "3a", 0, 0, 0], ["K", "3a", 0, 0, 0.2341], ["K", "3a", 0, 0, 0.4956], ["Te", "3a", 0, 0, 0.7473], ["O", "9b", 0.0407, 0.4463, 0.4658], ["F", "9b", 0.1373, 0.7273, 0.3207]], "relaxed_in": "r²SCAN", "starting_structure": "a calculated one from the Open Quantum Materials Database"}, "ground_state": {"method": "r²SCAN", "program": "dft", "energy_above_hull_meV_per_atom": 0, "magnetic_order": "none"}, "notes_on_the_results": {"notes": ["Every transition is moved up by 1.19 eV, which makes the least direct gap 4.74 eV, as in HSE06. That is also its band gap, to within 0.02 eV.", "The transition across r²SCAN's least direct gap, at Γ, is forbidden or nearly so: its Kane energy 2|p|²/m is under 0.01 eV. The first transition at that point whose mean Kane energy is 1 eV or more lies 0.75 eV higher.", "Some polarisation reaches 1 per μm at 4.92 eV, and at 5.66 eV all of them do, a spread of 0.74 eV. By axis, it is first reached at 4.92 eV across c and 5.66 eV along c.", "Up to 12 eV, the mean ε₂, smoothed by 0.1 eV, has peaks of 1.6 at 6.3 eV, 0.95 at 7.6 eV, 2.4 at 9.4 eV and 4.4 at 10.6 eV.", "The onsets share the error of HSE06's gap. In our tests on crystals other than halides to which it gave 4 to 6 eV, HSE06 missed 14 measured band gaps by 0.4 eV on average, nearly always too narrow, and 28 edges of absorption by as much, either way."]}, "run_times": {"this_property": ["HSE06 single point with band energies (10 atoms, 3×3×3 k-mesh, bands at 4 k-points): 20 s on 16 vCPUs (Intel Xeon).", "r²SCAN single point with independent-particle optics (10 atoms, 98 k-points, 76 bands, k·p interpolation between the k-points): 34 s on 4 vCPUs (Intel Xeon).", "r²SCAN single point with independent-particle optics (10 atoms, 98 k-points, 1 k-point for the optics, 20 empty bands): 16 s on 4 vCPUs (Intel Xeon).", "Together these used 8.7 vCPU-minutes."]}}